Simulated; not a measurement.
{"formula": "TiSnSe2", "space_group": "R-3m", "property": "electric field gradients and quadrupole couplings", "method": {"name": "r²SCAN", "program": "dft", "known_error": "In our tests on 74 crystals, none a known magnet or with a U, 83 quadrupole couplings lay typically 10% from the measured ones, but small ones can be far off, and in four salts with nearly degenerate d orbitals Fe's Mössbauer splittings were mostly 1.6 to 3 times too large."}, "notes": ["The gradients are for atoms at rest. Vzz is the tensor's principal value of largest size. A coupling is the size of eQVzz/h, for the isotope's tabulated quadrupole moment Q (Stone, IAEA, INDC(NDS)-0833, 2021).", "Spin–orbit coupling is left out, which can move the gradients at and beside Sn. In our tests it moved some heavy elements' by next to nothing, and Bi's in Bi₂Se₃ by over half.", "The gradients are those of the magnetic state, whose order, uneven filling of the orbitals or slight distortion can give a site a gradient or an asymmetry that the structure's symmetry forbids. Where it makes a site's atoms differ, the largest is given. An NQR line leaves out the hyperfine field of that order, which would split it.", "The remaining notes are on the crystal's structure and ground state.", "Without a U, r²SCAN can turn an insulating sulfide or selenide with moments into a metal, as r²SCAN did GaV₄S₈ in our tests, though most such metals had no gap in HSE06 either."], "caution": "Some of these results are doubtful; see the notes after them.", "structure": {"cell": {"a": 3.531, "c": 26.896}, "sites": [["Ti", "3a", 0, 0, 0], ["Sn", "3b", 0, 0, 0.5], ["Se", "6c", 0, 0, 0.3905]], "relaxed_in": "r²SCAN", "starting_structure": "a calculated one from the Alexandria database"}, "values": {"sites": {"Ti": {"Vzz_1e21_V_per_m2": -3.19, "asymmetry": 0.0, "Vzz_axis": "along c", "isotope": "49Ti", "quadrupole_coupling_size_MHz": 19.1, "highest_NQR_line_MHz": 4.08}, "Sn": {"Vzz_1e21_V_per_m2": 14.7, "asymmetry": 0.0}, "Se": {"Vzz_1e21_V_per_m2": 7.31, "asymmetry": 0.0}}}, "ground_state": {"method": "r²SCAN", "program": "dft", "energy_above_hull_meV_per_atom": 71, "magnetic_order": "antiferromagnetic", "kind_of_order_is_decided_in_this_method": false}, "notes_on_the_results": {"notes": ["At Sn and Se, a coarser mesh of k-points may change the gradient by up to a quarter, or by 0.04 × 10²¹ V/m² where it is small.", "The remaining notes are on the crystal's structure and ground state.", "The magnetic order is undecided, since the lowest states are too close to rank with confidence. DFT often gives a metal weak moments that the real one lacks, so this one's may not be real."]}, "run_times": {"this_property": ["r²SCAN single point with electric field gradients, 2 runs (8 atoms, spin-polarised): 42 s (1,323 k-points) and 82 s (2,700 k-points) on 16 vCPUs (AMD EPYC)."]}}